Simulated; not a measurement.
{"formula": "Ta5S8", "space_group": "C2/m", "property": "surface energy and work function", "of": {"face": "(2 0 1)", "termination": "Ta, with S at 0.09 Å beneath it as cut"}, "method": {"name": "r²SCAN+rVV10 on a slab", "program": "dft", "known_error": "In our r²SCAN tests on four faces of Fe and Ni, work functions were 0.25 to 1.0 eV too low, and Fe's mean surface energy matched measurement; other magnets' are untested."}, "notes": ["The slab was started in the crystal's magnetic order, and no other was tried at the face.", "The surface stress is rough: in our test on one face of a metal, it went from 0.8 to 1.9 N/m with the mesh and the thickness.", "Layers, chains or molecules can stay where the learned potential left them, with forces under the limit, so the outer atoms' moves are unsure.", "The cut breaks 12.2 Ta–S (2.44 to 2.51 Å) and 8.2 Ta–Ta (3.34 Å) bonds per nm², for the two new faces together.", "The slab is bare and stoichiometric. A learned potential (PET-OMat) chose its cut and starting positions, from which r²SCAN+rVV10 relaxed it, with its middle held. A reconstruction may have been missed, and no other thickness was tried.", "The values leave out spin–orbit coupling."], "caution": "Some of these results are doubtful; see the notes after them.", "structure": {"cell": {"a": 25.487, "b": 3.261, "c": 5.747, "beta": 102.03}, "sites": [["Ta", "2a", 0, 0, 0], ["Ta", "4i", 0.1293, 0, 0.1302], ["Ta", "4i", 0.3717, 0, 0.3631], ["S", "4i", 0.0637, 0, 0.7393], ["S", "4i", 0.1914, 0, 0.8587], ["S", "4i", 0.3093, 0, 0.6411], ["S", "4i", 0.4371, 0, 0.7548]], "relaxed_in": "r²SCAN+rVV10", "starting_structure": "a calculated one from the Materials Project", "slab": {"atoms": 78, "thickness_A": 14.3, "surface_cell": {"a": 6.52, "b": 15.12, "gamma": 83.8}}}, "values": {"surface_energy_J_per_m2": 1.18, "work_function_eV": 4.81, "tensile_surface_stress_averaged_over_directions_N_per_m": 0.5, "outer_atoms_move_out_from_slab_middle_A": {"Ta": -0.31}}, "ground_state": {"method": "r²SCAN+rVV10", "program": "dft", "energy_above_hull_meV_per_atom": 35, "magnetic_order": "antiferromagnetic"}, "notes_on_the_results": {"notes": ["Relaxing forms new Ta–S bonds of 2.40 Å in place of severed ones.", "It moves S atoms by up to 2.1 Å, so the values are of a face that has rearranged, and may no longer end as it was cut.", "The remaining notes are on the crystal's structure and ground state.", "The crystal lies 35 meV per atom above another structure of this formula, one built by analogy with a form of Nb₄VS₈, in space group P6_3/mmc.", "Only some starts reach its moments, and DFT often gives such a metal moments that the real one lacks, so this one's may not be real.", "Spin–orbit coupling takes the ground state's largest spin moment from 0.18 to 0.12 μB."]}, "run_times": {"this_property": ["The learned potential PET-OMat, first guess at the structure, which DFT may not use (26 atoms): 14 s on 4 vCPUs (AMD EPYC).", "The learned potential PET-OMat, screening and relaxations of candidate slabs, 6 runs: from 10 s (at most 96 atoms) to 3.8 min (at most 161 atoms, 5 faces) on 16 vCPUs (AMD EPYC), summing to 12 min.", "r²SCAN+rVV10 relaxation in a fixed cell, 3 runs (spin-polarised, cell with vacuum): from 4.2 min (52 atoms, 18 k-points, 9 steps) to 11 min (130 atoms, 9 k-points, 8 steps) on 16 vCPUs (AMD EPYC), summing to 21 min.", "r²SCAN+rVV10 single point, 6 runs (spin-polarised): from 2.5 min (26 atoms, 504 k-points) to 8.6 min (130 atoms, 20 k-points, cell with vacuum) on 16 vCPUs (AMD EPYC), summing to 29 min.", "Together these used 17 vCPU-hours.", "These runs were for 3 cuts of its faces together."]}}